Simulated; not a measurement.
{"formula": "Sc2Cu3Ga5", "space_group": "Cmc2_1", "property": "electric field gradients and quadrupole couplings", "method": {"name": "r²SCAN", "program": "dft", "known_error": "In our tests on 74 crystals, 83 quadrupole couplings of various elements lay typically 10% from the measured ones, and within 25% four times in five, though small ones can be far off."}, "notes": ["The gradients are for atoms at rest. Vzz is the tensor's principal value of largest size. A coupling is the size of eQVzz/h, for the isotope's tabulated quadrupole moment Q (Stone, IAEA, INDC(NDS)-0833, 2021). A site's number counts its element's sites in the structure's order."], "caution": "Some of these results are doubtful; see the notes after them.", "structure": {"cell": {"a": 4.077, "b": 23.52, "c": 6.51}, "sites": [["Sc", "4a", 0, 0.0173, 0], ["Sc", "4a", 0, 0.3259, 0.022], ["Cu", "4a", 0, 0.1069, 0.732], ["Cu", "4a", 0, 0.276, 0.5313], ["Cu", "4a", 0, 0.4503, 0.7854], ["Ga", "4a", 0, 0.1015, 0.3414], ["Ga", "4a", 0, 0.2068, 0.8239], ["Ga", "4a", 0, 0.2097, 0.2348], ["Ga", "4a", 0, 0.3809, 0.4951], ["Ga", "4a", 0, 0.4499, 0.1773]], "relaxed_in": "r²SCAN", "starting_structure": "a calculated one from the Alexandria database"}, "values": {"sites": {"Sc1": {"Vzz_1e21_V_per_m2": -1.78, "asymmetry": 0.41, "isotope": "45Sc", "quadrupole_coupling_size_MHz": 9.44, "highest_NQR_line_MHz": 1.99}, "Sc2": {"Vzz_1e21_V_per_m2": 1.65, "asymmetry": 0.67, "isotope": "45Sc", "quadrupole_coupling_size_MHz": 8.78, "highest_NQR_line_MHz": 1.79}, "Cu1": {"Vzz_1e21_V_per_m2": 2.28, "asymmetry": 0.86, "Vzz_axis": "towards a neighbouring Ga", "isotope": "63Cu", "quadrupole_coupling_size_MHz": 12.1, "highest_NQR_line_MHz": 6.78}, "Cu2": {"Vzz_1e21_V_per_m2": 0.45, "asymmetry": 0.02, "Vzz_axis": "towards a neighbouring Ga", "isotope": "63Cu", "quadrupole_coupling_size_MHz": 2.37, "highest_NQR_line_MHz": 1.19}, "Cu3": {"Vzz_1e21_V_per_m2": -1.55, "asymmetry": 0.66, "Vzz_axis": "along a", "isotope": "63Cu", "quadrupole_coupling_size_MHz": 8.23, "highest_NQR_line_MHz": 4.41}, "Ga1": {"Vzz_1e21_V_per_m2": 8.59, "asymmetry": 0.57, "isotope": "69Ga", "quadrupole_coupling_size_MHz": 35.5, "highest_NQR_line_MHz": 18.7}, "Ga2": {"Vzz_1e21_V_per_m2": -4.85, "asymmetry": 0.54, "isotope": "69Ga", "quadrupole_coupling_size_MHz": 20.1, "highest_NQR_line_MHz": 10.5}, "Ga3": {"Vzz_1e21_V_per_m2": 4.25, "asymmetry": 0.57, "isotope": "69Ga", "quadrupole_coupling_size_MHz": 17.6, "highest_NQR_line_MHz": 9.25}, "Ga4": {"Vzz_1e21_V_per_m2": -4.56, "asymmetry": 0.32, "isotope": "69Ga", "quadrupole_coupling_size_MHz": 18.9, "highest_NQR_line_MHz": 9.59}, "Ga5": {"Vzz_1e21_V_per_m2": 5.09, "asymmetry": 0.37, "isotope": "69Ga", "quadrupole_coupling_size_MHz": 21.0, "highest_NQR_line_MHz": 10.8}}}, "ground_state": {"method": "r²SCAN", "program": "dft", "energy_above_hull_meV_per_atom": 23, "magnetic_order": "none"}, "notes_on_the_results": {"notes": ["At Cu2, a coarser mesh of k-points changes the gradient by 7%.", "By Löwdin's projections, Cu1's d orbitals hold 9.68 electrons, and dxy + dx²−y² − (dxz + dyz)/2 − dz² is −0.01, with z along the axis of Vzz; Cu2's d orbitals hold 9.67 electrons, and dxy + dx²−y² − (dxz + dyz)/2 − dz² is −0.01, with z along the axis of Vzz; Cu3's d orbitals hold 9.66 electrons, and dxy + dx²−y² − (dxz + dyz)/2 − dz² is +0.01, with z along the axis of Vzz. These counts move charge from anions to cations, so they compare only between sites with like neighbours, and to about 0.03 electron. A positive imbalance makes Vzz more positive, but uneven p orbitals, which aren't counted, often outweigh it.", "At Sc1, Sc2, Ga1, Ga2, Ga3, Ga4 and Ga5, a coarser mesh of k-points may change the gradient by up to a quarter, or by 0.04 × 10²¹ V/m² where it is small.", "Where the asymmetry is near 1, Vzz's sign and axis say little."]}, "run_times": {"this_property": ["r²SCAN single point with electric field gradients, 2 runs (20 atoms): 30 s (336 k-points) and 62 s (640 k-points) on 16 vCPUs (AMD EPYC).", "r²SCAN single point (20 atoms, 336 k-points): 40 s on 16 vCPUs (AMD EPYC).", "Together these used 35 vCPU-minutes."]}}